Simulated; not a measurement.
{"formula": "Hf2Pt9In", "space_group": "P4/mmm", "property": "orbital make-up of the electronic states", "method": {"name": "r²SCAN, with Löwdin's projections of the states", "program": "our DFT code", "known_error": "In our tests on 61 crystals, our DFT code and VASP agreed within 0.05 eV on a centre and 1 point on a share nine times in ten, but another choice of orbitals often changes a share by 10 to 60% of itself, and typically moves a centre by 0.1 eV, or by 0.3 for an early metal's d and 0.7 for a metal's p."}, "notes": ["Our DFT code projects the states on free atoms' orbitals, made orthogonal by Löwdin's method, and our own script averages over energy, so counts and shares are approximate.", "A shell's centre is the mean energy of the middle 80% of its filled states, over all its element's atoms, and its marks are the means around their 10% and 90% points. Its count includes its share of the bonds, so a formally empty shell has one too.", "Energies are from the Fermi level, and states are counted down to −12 eV, or −17 for Hf 5d, In 5s and In 5p. A shell may have gaps between its marks, so its centre is a mean and needn't be a level. Weight in a distant band can pull a mark far out, and the centre too.", "Densities of states are of both spins, and are converged to about 5%, except beside narrow peaks and in dips. Those at the Fermi level are averaged over about 0.1 eV, so beside a steep edge they take in its tail.", "The rest of the states lies in shells that aren't named, such as most elements' outer s, or in no orbital, as between the atoms. Most metals' empty p shells aren't projected on, so their neighbours' counts and shares take in part of that weight.", "These states are calculated without spin–orbit coupling, which would split Hf 5d, In 5p and Pt 5d."], "values": {"filled_shells": {"Hf 5d": {"electrons_per_atom": 2.9, "centre_eV": -3.89, "lower_mark_eV": -6.4, "upper_mark_eV": -1.2}, "Pt 5d": {"electrons_per_atom": 9.0, "centre_eV": -3.51, "lower_mark_eV": -5.9, "upper_mark_eV": -1.2}, "In 5s": {"electrons_per_atom": 1.2, "centre_eV": -6.31, "lower_mark_eV": -9.2, "upper_mark_eV": -1.1}, "In 5p": {"electrons_per_atom": 2.1, "centre_eV": -4.75, "lower_mark_eV": -7.7, "upper_mark_eV": -1.5}}, "states_at_the_fermi_level_per_eV_per_atom": 0.35, "mean_states_per_eV_per_atom_in_ranges_from_the_fermi_level": {"−1.5 to 0 eV": 0.73, "−0.3 to 0 eV": 0.54, "0 to 0.3 eV": 0.24, "0 to 1.5 eV": 0.22}, "shares_at_the_fermi_level_percent": {"Pt 5d": 88, "Hf 5d": 4, "In 5p": 2, "the rest": 7}, "states_at_the_fermi_level_per_eV_per_atom_of_its_element": {"Hf 5d": 0.075, "Pt 5d": 0.41, "In 5s": 0.019, "In 5p": 0.07}}, "structure": {"cell": {"a": 4.009, "c": 12.026}, "sites": [["Hf", "2g", 0, 0, 0.3317], ["Pt", "1c", 0.5, 0.5, 0], ["Pt", "2e", 0, 0.5, 0.5], ["Pt", "2h", 0.5, 0.5, 0.3349], ["Pt", "4i", 0, 0.5, 0.1712], ["In", "1a", 0, 0, 0]], "relaxed_in": "r²SCAN", "starting_structure": "a calculated one from the Alexandria database"}, "ground_state": {"method": "r²SCAN", "program": "our DFT code", "energy_above_hull_meV_per_atom": 0, "magnetic_order": "none"}, "notes_on_the_results": {"notes": ["Within 1.5 eV of the Fermi level the density of states, per eV and atom and averaged over about 0.1 eV, is highest (1.07) at −1.35 eV. Within 1.5 eV of the Fermi level it is lowest (0.061) at +0.45 eV."]}, "run_times": {"this_property": ["Our DFT code, r²SCAN single point with density of states (12 atoms, 243 k-points, 1,536-point k-mesh for the density of states): 27 s on 16 vCPUs (AMD EPYC)."]}}